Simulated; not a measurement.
{"formula": "BaMg2Bi2", "space_group": "P-3m1", "property": "orbital make-up of the electronic states", "method": {"name": "r²SCAN+rVV10, with Löwdin's projections of the states", "program": "our DFT code", "known_error": "In our tests on 61 crystals, our DFT code and VASP agreed within 0.05 eV on a centre and 1 point on a share nine times in ten, but another choice of orbitals often changes a share by 10 to 60% of itself, and typically moves a centre by 0.1 eV, or by 0.3 for an early metal's d and 0.7 for a metal's p."}, "notes": ["Our DFT code projects the states on free atoms' orbitals, made orthogonal by Löwdin's method, and our own script averages over energy, so counts and shares are approximate.", "A shell's centre is the mean energy of the middle 80% of its filled states, over all its element's atoms, and its marks are the means around their 10% and 90% points. Its count includes its share of the bonds, so a formally empty shell has one too.", "Energies are from the valence-band top, and states are counted down to −17 eV. A shell may have gaps between its marks, so its centre is a mean and needn't be a level. Weight in a distant band can pull a mark far out, and the centre too.", "The shares of the highest filled and the lowest empty state are means over any states that are degenerate with them. Those within 0.3 eV can differ, since a flatter band nearby can outweigh that state.", "The rest of the states lies in shells that aren't named, such as most elements' outer s, or in no orbital, as between the atoms. Most metals' empty p shells aren't projected on, so their neighbours' counts and shares take in part of that weight.", "The empty d shell of Ba is projected on for the shares, and not for the counts.", "The d shell of Ba is wide enough to take in part of the neighbours' states, so its weight in the filled states can be too high.", "These states are calculated without spin–orbit coupling, which would split Ba 5p and Bi 6p, and could mix or swap the make-up of the band edges.", "The remaining notes are on the crystal's structure and ground state.", "The ground state's two gaps alone don't show whether spin–orbit coupling has inverted the bands.", "Without spin–orbit coupling, the gap in r²SCAN+rVV10 of a compound of Pb, Bi or Po can be far wider than the real one, as it is in PbTe and Bi₂Te₃.", "With spin–orbit coupling a gap in r²SCAN+rVV10 is usually too narrow, unless the bands are inverted, so it needn't be nearer the real one than the gap without."], "values": {"filled_shells": {"Ba 5p": {"electrons_per_atom": 6.0, "centre_eV": -13.69, "lower_mark_eV": -13.8, "upper_mark_eV": -13.3}, "Bi 6s": {"electrons_per_atom": 1.8, "centre_eV": -10.29, "lower_mark_eV": -10.7, "upper_mark_eV": -9.2}, "Bi 6p": {"electrons_per_atom": 4.9, "centre_eV": -1.76, "lower_mark_eV": -3.4, "upper_mark_eV": -0.7}}, "shares_within_0.3_eV_of_the_valence_band_top_percent": {"Bi 6p": 92, "Ba 5d": 5, "the rest": 3}, "shares_within_0.3_eV_of_the_conduction_band_bottom_percent": {"Ba 5d": 64, "Bi 6p": 9, "Bi 6s": 1, "the rest": 25}, "shares_of_the_highest_filled_state_percent": {"Bi 6p": 97, "the rest": 3}, "shares_of_the_lowest_empty_state_percent": {"Ba 5d": 62, "Bi 6p": 9, "Bi 6s": 2, "the rest": 27}}, "structure": {"cell": {"a": 4.864, "c": 8.247}, "sites": [["Ba", "1a", 0, 0, 0], ["Mg", "2d", "1/3", "2/3", 0.3779], ["Bi", "2d", "1/3", "2/3", 0.7355]], "relaxed_in": "r²SCAN+rVV10", "starting_structure": "a measured one from the Crystallography Open Database"}, "ground_state": {"method": "r²SCAN+rVV10", "program": "our DFT code", "energy_above_hull_meV_per_atom": 0, "magnetic_order": "none"}, "notes_on_the_results": {"notes": ["The highest energy at which Ba 5p holds most of the states is −13.55 eV, and the next band begins 2.60 eV above that."]}, "run_times": {"this_property": ["Our DFT code, r²SCAN+rVV10 single point with density of states, 2 runs (5 atoms, 108 k-points, 1,183-point k-mesh for the density of states): 12 to 19 s each on 16 vCPUs (Intel Xeon).", "Of these, the runs added for the analysis of the shells used 3.2 vCPU-minutes.", "Of these, the runs added for the analysis of the band edges used 5.1 vCPU-minutes."]}}